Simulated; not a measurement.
{"formula": "C22H26CuF6N6O2Si", "space_group": "P-1", "property": "band gap", "method": {"name": "HSE06, without phonons or spin–orbit coupling", "program": "dft", "known_error": "In our tests on nine magnetic oxides of copper, HSE06's gap was always wider than the measured one, by 1.4 eV on average."}, "notes": ["The least direct gap is taken within one spin.", "Excitations within a partly filled d shell can absorb light far below this gap.", "Coordinates of k are in the reciprocal axes of the conventional cell.", "The remaining notes are on the crystal's structure and ground state.", "r²SCAN+rVV10 can choose the wrong magnetic order, or give one to a crystal that really has none."], "caution": "The crystal's structure or ground state is in some doubt; see the notes after the results.", "values": {"band_gap_eV": 3.36, "gap_type": "indirect, but nearly direct", "valence_top_at": "zone-boundary point k = (0.5, −0.5, 0.5)", "conduction_bottom_at": "zone-boundary point k = (0, 0, 0.5)", "least_direct_gap_eV": 3.38, "least_direct_gap_at": "zone-boundary point k = (0.5, −0.5, 0.5)", "sizes_of_the_largest_moments_within_atomic_spheres_μB": {"Cu": 0.72}}, "structure": {"cell": {"a": 7.884, "b": 8.312, "c": 9.763, "alpha": 112.2, "beta": 90.78, "gamma": 100.58}, "sites": [["N", "2i", 0.1255, 0.0559, 0.8413], ["N", "2i", 0.2063, 0.908, 0.0335], ["N", "2i", 0.2421, 0.7994, 0.7785], ["H", "2i", -0.0004, 0.4581, 0.1584], ["H", "2i", 0.0372, 0.4783, 0.3447], ["H", "2i", 0.0604, 0.3007, 0.9018], ["H", "2i", 0.1612, 0.3473, 0.6742], ["H", "2i", 0.2045, 0.5707, 0.2596], ["H", "2i", 0.2002, 0.0169, 0.2598], ["H", "2i", 0.25, 0.3024, 0.2466], ["H", "2i", 0.2754, 0.1093, 0.4841], ["H", "2i", 0.2873, 0.7044, 0.694], ["H", "2i", 0.3024, 0.8364, 0.5314], ["H", "2i", 0.4118, 0.852, 0.3113], ["H", "2i", 0.4478, 0.6185, 0.8397], ["H", "2i", 0.47, 0.3576, 0.9031], ["Cu", "1a", 0, 0, 0], ["Si", "1h", 0.5, 0.5, 0.5], ["C", "2i", 0.0962, 0.4599, 0.2405], ["C", "2i", 0.1141, 0.2022, 0.8157], ["C", "2i", 0.1666, 0.2264, 0.69], ["C", "2i", 0.2003, 0.933, 0.7437], ["C", "2i", 0.2304, 0.0906, 0.5824], ["C", "2i", 0.246, 0.9418, 0.6076], ["C", "2i", 0.2585, 0.9266, 0.1714], ["C", "2i", 0.2794, 0.8051, 0.9179], ["C", "2i", 0.3747, 0.8357, 0.1992], ["C", "2i", 0.3946, 0.7027, 0.9364], ["C", "2i", 0.4405, 0.7181, 0.0781], ["O", "2i", 0.1514, 0.2951, 0.1816], ["F", "2i", 0.2933, 0.5138, 0.5436], ["F", "2i", 0.4255, 0.2963, 0.3618], ["F", "2i", 0.4784, 0.5964, 0.3787]], "relaxed_in": "r²SCAN+rVV10", "starting_structure": "a measured one from the Crystallography Open Database"}, "ground_state": {"method": "r²SCAN+rVV10", "program": "dft", "energy_above_hull_meV_per_atom": 207, "band_gap_eV": 1.85, "magnetic_order": "ferromagnetic", "kind_of_order_is_decided_in_this_method": false}, "notes_on_the_results": {"notes": ["Both edges belong to the minority spin.", "The remaining notes are on the crystal's structure and ground state.", "The magnetic order is undecided, since the lowest states are too close to rank with confidence. The spins lie 7.9 Å or more apart and hardly couple, so they would be paramagnetic at all but the lowest temperatures."]}, "run_times": {"this_property": ["HSE06 single point with band energies (64 atoms, 18 k-points, bands at 6 k-points, spin-polarised): 54 s on 32 vCPUs (AMD EPYC)."]}}